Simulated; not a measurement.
{"formula": "PrLuSe3", "space_group": "Cmcm", "property": "the gap and the moments in a hybrid functional", "method": {"name": "a hybrid functional, starting from the crystal as relaxed in r²SCAN+rVV10", "program": "dft", "settings": {"hybrid": "r2SCAN0"}, "run_in": "r²SCAN0", "as_run": ["The DFT code calculated the crystal as relaxed in r²SCAN+rVV10, with no atom moved, in r²SCAN0, which has 25% exact exchange at every range, with the rest of exchange and correlation from r²SCAN."], "in_general": "Bands and any moments are made self-consistent in the hybrid from the ground state's magnetic order, with atoms held and without spin–orbit coupling. The less a crystal screens, the more exact exchange it needs. In our tests against 125 nonmagnetic solids' measured gaps, HSE06 was mostly nearer where PBE0 gave under 5 eV, which averaged 0.5 too wide. PBE0 was nearer above. Beyond 6.5 eV both fell short. The DFT code gives the levels and the moments, and our own scripts find the band edges among them.", "caveats": ["The 4f electrons of Pr are held in the core, so these bands lack their levels, some of which may really lie inside a gap.", "Our PAW files hold the 4f electrons of Pr in the core, as those of a trivalent ion, so its 4f moments and levels are left out unless a method treats that shell by name."]}, "notes": ["The DFT code calculated the crystal as relaxed in r²SCAN+rVV10, with no atom moved, in r²SCAN0, which has 25% exact exchange at every range, with the rest of exchange and correlation from r²SCAN.", "The 4f electrons of Pr are held in the core, so these bands lack their levels, some of which may really lie inside a gap."], "values": {"band_gap_by_r²SCAN0_in_eV": 1.96}, "structure": {"cell": {"a": 4.02, "b": 13.026, "c": 9.926}, "sites": [["Pr", "4c", 0, 0.2522, 0.25], ["Lu", "4a", 0, 0, 0], ["Se", "4c", 0, 0.9163, 0.25], ["Se", "8f", 0, 0.3573, 0.5613]], "relaxed_in": "r²SCAN+rVV10", "starting_structure": "a measured one from the Crystallography Open Database"}, "notes_on_the_results": {"notes": ["Band gap (r²SCAN0): 1.96 eV, indirect, from Γ to the zone-boundary point k = (0, 1, 0). The least direct gap is 2.48 eV, at a point near k = (0, 0.67, 0). r²SCAN+rVV10's own gap is 0.69 eV, and its least direct gap is 1.16 eV. Here k is in the reciprocal axes of the conventional cell."]}, "run_times": {"this_calculation": ["r²SCAN0 single point (10 atoms, 81 k-points): 4.3 min on 16 vCPUs (AMD EPYC).", "r²SCAN0 single point with band energies (10 atoms, 81 k-points, bands at 3 k-points): 1.9 min on 16 vCPUs (AMD EPYC).", "Together these used 99 vCPU-minutes."]}}